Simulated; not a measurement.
{"formula": "Ba10CuZn4W5O30", "space_group": "C2/m", "property": "effective masses", "method": {"name": "r²SCAN without spin–orbit coupling or phonons, as the bare bands' conductivity masses, averaged over each edge's carriers at 300 K", "program": "The DFT code and BoltzTraP2 26.3.1"}, "notes": ["A carrier's mass is the harmonic mean over directions.", "The distance to the next band is the least at one k-point, among the states within 0.1 eV of the edge.", "A density-of-states mass is that of one band with both spins which would hold as many carriers.", "The moments are held in their order, which a real crystal may have lost at 300 K. Another order, even of nearly the same energy, can halve or double a heavy mass.", "Values are capped at 50 mₑ. A heavier mass is only rough, and the interpolation's noise can make it far too light.", "The calculated cell is nearly 5 copies of a smaller one. That folds the bands, so the next band can be the same one, brought from another wavevector.", "The remaining notes are on the crystal's structure and ground state.", "r²SCAN can choose the wrong magnetic order, or give one to a crystal that really has none."], "caution": "Some of these results are doubtful; see the notes after them.", "values": {"electron_mass_mₑ": 7.9, "electron_masses_by_direction_mₑ": {"along b": 2.7, "along [10−1]": "over 50", "at 20° from [101]": "over 50"}, "electron_density_of_states_mass_mₑ": 6.3, "effective_density_of_conduction_states_at_300_K_per_cm3": 4e+20, "distance_to_the_next_conduction_band_of_its_spin_eV": 1.66, "distance_to_the_conduction_bottom_of_the_other_spin_eV": 1.73, "hole_mass_mₑ": 23, "hole_masses_by_direction_mₑ": {"along b": 15, "at 17° from the normal to the ab plane": 21, "at 17° from a": "over 50"}, "hole_density_of_states_mass_mₑ": 7.4, "effective_density_of_valence_states_at_300_K_per_cm3": 5e+20, "distance_to_the_next_valence_band_of_its_spin_eV": 0.7, "distance_to_the_valence_top_of_the_other_spin_eV": 0.46}, "structure": {"cell": {"a": 18.983, "b": 5.694, "c": 14.075, "beta": 118.15}, "sites": [["Ba", "4i", 0.0018, 0, 0.2501], ["Ba", "4i", 0.2001, 0, 0.051], ["Ba", "4i", 0.1996, 0, 0.5497], ["Ba", "4i", 0.4011, 0, 0.3501], ["Ba", "4i", 0.3988, 0, 0.8485], ["Cu", "2a", 0, 0, 0], ["Zn", "4i", 0.1987, 0, 0.7981], ["Zn", "4i", 0.3977, 0, 0.5972], ["W", "2c", 0, 0, 0.5], ["W", "4i", 0.202, 0, 0.3017], ["W", "4i", 0.401, 0, 0.0989], ["O", "4i", 0.0928, 0, 0.6406], ["O", "4i", 0.1108, 0, 0.1646], ["O", "4i", 0.2959, 0, 0.4424], ["O", "4i", 0.3074, 0, 0.959], ["O", "4i", 0.4943, 0, 0.2383], ["O", "8j", 0.0478, 0.2389, 0.4521], ["O", "8j", 0.0509, 0.2577, 0.9496], ["O", "8j", 0.1465, 0.2612, 0.8536], ["O", "8j", 0.1542, 0.2393, 0.3497], ["O", "8j", 0.2505, 0.2391, 0.254]], "relaxed_in": "r²SCAN", "starting_structure": "a calculated one from the Materials Project"}, "ground_state": {"method": "r²SCAN", "program": "dft", "energy_above_hull_meV_per_atom": 6, "magnetic_order": "ferromagnetic", "kind_of_order_is_decided_in_this_method": false}, "notes_on_the_results": {"notes": ["Electrons: 2.70 mₑ along b, 120 along [10−1] and 340 at 20° from [101], with a harmonic mean of 7.86. Their density-of-states mass, that of one band with both spins which would hold as many carriers as all their valleys do, is 6.31 mₑ. At the edge's own wavevector, the next band of its spin lies 2.06 eV higher. Among the states within 0.1 eV of the edge, that vertical distance falls to about 1.66 eV. The other spin's edge lies about 1.73 eV higher.", "Holes: 15.2 mₑ along b, 21.2 at 17° from the normal to the ab plane and 52 at 17° from a, with a harmonic mean of 22.7. Their density-of-states mass, that of one band with both spins which would hold as many carriers as all their valleys do, is 7.36 mₑ. At the edge's own wavevector, the next band of its spin lies 0.89 eV lower. Among the states within 0.1 eV of the edge, that vertical distance falls to about 0.70 eV. The other spin's edge lies about 0.46 eV lower.", "The gap of these bands, 0.90 eV, is well under HSE06's, 3.44, but HSE06 can overstate the gaps of such compounds, so either may be the nearer.", "The remaining notes are on the crystal's structure and ground state.", "The magnetic order is undecided, since the lowest states are too close to rank with confidence.", "Without a U, the gap in r²SCAN of a compound with moments on an open d shell can be several times too narrow."], "on_the_method": {"known_error": "We have no test on magnets or on bands as narrow as its electrons' and holes', whose masses depend strongly on the functional, and whose real carriers often hop as small polarons."}}, "run_times": {"this_property": ["r²SCAN single point with band energies, 7 runs (50 atoms, 80 k-points, spin-polarised): from 60 s (bands at 2 k-points) to 3.4 min (bands at 202 k-points) on 16 vCPUs (AMD EPYC), summing to 19 min.", "BoltzTraP2, band interpolation and Boltzmann transport (50 atoms, 3 bands, 201 irreducible k-points): 3 s on 4 vCPUs (AMD EPYC).", "Together these used 5.1 vCPU-hours."]}}